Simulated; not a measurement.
{"formula": "Nd10S19", "space_group": "P4_2/n", "property": "point defect", "of": {"defect": "As on S's site", "site": ["S", "8g", 0.0779, 0.612, 0.7501]}, "method": {"name": "DD-RSH-CAM supercell at one k-point, with the atoms held where r²SCAN left them after a search in PBEsol, and corrected for its size", "program": "VASP 6.6.1, with our DFT code for the band gap and the permittivities, and pydefect 0.10.1 for the correction", "known_error": "Four deep acceptors' levels were 0.4 to 1.2 eV deeper than measured."}, "notes": ["VASP then ran DD-RSH-CAM on two of the defect's structures and on the perfect cell, with the atoms held. Those are the states that were stable in r²SCAN or might become so, and the hybrid hasn't tested any other charge. The valence-band top is the perfect cell's highest level, moved by r²SCAN's step from its k-point to the true top, and the gap of 1.3 eV is DD-RSH-CAM's by our DFT code. The 4f electrons of Nd are held in the core, so any band edge, level or trapping that they would bring is left out. DD-RSH-CAM's share of exact exchange falls from 100% at short range to 13% at long range, which is the inverse of the crystal's electronic permittivity, and is half way between at 0.4 Å.", "Only the nearest neighbours are listed, so longer bonds may be left out.", "The remaining notes are on the crystal's structure and ground state.", "Nd is calculated as trivalent, with its 4f electrons held in the core, so their moment and levels are left out. Its PAW file is pslibrary's, regenerated with an added f projector that was set by agreement with VASP."], "caution": "Some of these results are doubtful; see the notes after them.", "structure": {"origin_choice": 2, "cell": {"a": 8.967, "c": 16.221}, "sites": [["Nd", "4e", 0.75, 0.25, 0.1142], ["Nd", "8g", 0.0408, 0.1517, 0.3774], ["Nd", "8g", 0.0557, 0.1455, 0.8973], ["S", "2a", 0.25, 0.25, 0.25], ["S", "4e", 0.75, 0.25, 0.4342], ["S", "8g", 0.0298, 0.6978, 0.2509], ["S", "8g", 0.049, 0.1517, 0.0737], ["S", "8g", 0.0532, 0.1482, 0.5619], ["S", "8g", 0.0779, 0.612, 0.7501]], "relaxed_in": "r²SCAN", "starting_structure": "a calculated one from the Materials Project"}, "values": {"host_band_gap_eV": 1.32, "stable_charges": null, "transition_levels": [{"charges": "+1/-1", "above_valence_band_eV": null, "below_conduction_band_eV": null}]}, "ground_state": {"method": "r²SCAN", "program": "our DFT code", "energy_above_hull_meV_per_atom": 0, "magnetic_order_without_4f_moments": "none"}, "notes_on_the_results": {"notes": ["Charges from +1 to −1 were calculated, in a supercell of 116 atoms whose images lie 12.7 Å apart. There, at one mean-value k-point, away from Γ, VASP relaxed eleven defect structures with PBEsol, and then, with r²SCAN, the best at each charge that the defect held. A relaxation stops, often at its first step in the second functional, once it is predicted to gain under 4 meV more in the first or 8 meV in the second, and that gain is counted. One that runs out of steps may have up to 50 meV left. The size correction (after Kumagai and Oba) uses a static permittivity of 15.8 to 18.9 by axis. Of three sites it is on the one that is lowest at a charge of −1, by 1.55 and 2.03 eV in PBEsol. Its other charges were started only there, and on another site its levels may differ. Of the six sites that S has, only three were calculated.", "As the Fermi level rises through the gap, the defect's charge seems to go from +1 to −1. (+1/−1) isn't settled: at a charge of 0, the search for a trapped hole found only one that has at most a quarter of its orbital on any one atom, and whose depth this method can't give. Whatever that state's energy, the charges +1 and −1 cross 0.61 eV above the valence-band top and 0.71 eV below the conduction-band bottom, so the acceptor level is at least that deep. The charge of +1 may not be stable at all, since the state at a charge of 0 may lie lower.", "Counting from the valence-band top, the study from r²SCAN's energies, in HSE06's gap of 1.2 eV, has (+1/−1) unsettled at 0.50 eV.", "At a charge of −1, it has 2 S at 2.30 Å, where S had 1 S at 2.14 Å. At a charge of +1, it has 2 S at 2.22 to 2.64 Å, where S had 1 S at 2.14 Å, and lies 0.4 Å off the site.", "At a charge of −1, DD-RSH-CAM leaves a force of 0.7 eV/Å, net of any in the perfect cell, on an atom, so that state might gain up to some tenths of an eV by relaxing.", "The remaining notes are on the crystal's structure and ground state.", "At its size, the gap in r²SCAN is typically 20 to 40% too narrow, by our tests, and can be under half the real one."]}, "run_times": {"this_property": ["Our DFT code, r²SCAN DFPT permittivity and Born charges with their ground state (58 atoms, 36 k-points, 144-point k-mesh for the field's response in a reduced basis): 14 min on 32 vCPUs (AMD EPYC).", "Our DFT code, RPA@r²SCAN dielectric matrix at one q-point with its ground state (58 atoms, 1 k-point, 5,441 empty bands, 100 eV screening cutoff): 8.9 min on 16 vCPUs (AMD EPYC).", "Our DFT code, DD-RSH-CAM single point (58 atoms, 4 k-points): 4.1 min on 32 vCPUs (Intel Xeon).", "Our DFT code, r²SCAN single point (58 atoms, 8 k-points): 35 s on 4 vCPUs (AMD EPYC).", "Our DFT code, HSE06 single point (58 atoms, 4 k-points): 3.5 min on 32 vCPUs (AMD EPYC).", "Our DFT code, r²SCAN single point with band energies (58 atoms, 18 k-points, bands at 4 k-points): 19 s on 16 vCPUs (AMD EPYC).", "Our DFT code, r²SCAN DFPT Γ-point phonons, permittivity and Born charges with their ground state (58 atoms, 36 k-points, 144-point k-mesh for the field's response in a reduced basis): 18 min on one H100 GPU.", "pydefect, finite-size charge corrections, 21 runs: 2 to 5 s each on 4 vCPUs, summing to 60 s.", "Its runs, timed or not, include those on the perfect crystal, and the semilocal search for the defect's structures."]}}